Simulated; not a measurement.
{"formula": "Ni2ZnP2", "space_group": "C2/m", "property": "optical response and colour of a metal", "method": {"name": "r²SCAN", "program": "dft", "known_error": "In our tests on 21 metals, its reflectance near 633 nm missed the measured one by 4 percentage points in the median, but by 19 to 28 in copper, TiN and AuAl₂, and in an earlier test by 38 in VN."}, "notes": ["The spectrum is that of independent particles, without local fields or spin–orbit coupling. The free electrons' damping isn't calculated, but taken as 0.1 eV. The transitions between bands are smeared by 0.1 eV, and their lifetimes, which would smooth peaks and dips, are left out.", "A reflectance is a flat surface's at normal incidence, and the colour is that of its mirror reflection in daylight. They and ε are means over polarisations. The film is free-standing and has that mean ε, and the sunlight is AM1.5G. The sphere is far smaller than the wavelength, and a value for a range is a mean over photon energy.", "The lowest plasmon is taken as the first energy at which ε₁ rises through zero with an ε₂ under 2, or under 5 if that zero is sharp. The strongest peak of energy loss can lie far higher. Over 8 eV ε₁ often grazes zero, so the plasmon can be many eV wide, and another zero could have counted. Its energy hasn't been tested against measurement."], "structure": {"cell": {"a": 5.095, "b": 6.08, "c": 4.473, "beta": 110.75}, "sites": [["Ni", "4g", 0, 0.2057, 0], ["Zn", "2c", 0, 0, 0.5], ["P", "4i", 0.3864, 0, 0.2379]], "relaxed_in": "r²SCAN", "starting_structure": "a calculated one from the Alexandria database"}, "values": {"unscreened_plasma_energy_of_free_electrons_eV": 5.04, "least_unscreened_plasma_energy_over_polarisations_eV": 4.25, "polarisation_of_plasmon_and_onset": "in the direction in which the crystal conducts best", "lowest_plasmon_eV": 18.85, "interband_onset_eV": null, "reflectance_percent": {"450 nm": 47, "550 nm": 48, "633 nm": 50, "650 nm": 50}, "permittivity_at_633_nm": {"ε1": 5.6, "ε2": 20}, "interband_ε2": {"0.5 eV": 23, "0.75 eV": 17, "1 eV": 17, "1.25 eV": 14, "1.5 eV": 16, "2 eV": 19, "3 eV": 14, "5 eV": 11}, "colour_CIELAB": {"L*": 75, "a*": 0, "b*": 2, "C*": 2}, "sunlight_absorbed_by_an_opaque_piece_percent": 47, "daylight_through_a_10_nm_film_percent": 25, "width_of_hyperbolic_range_eV": 0.0, "absorption_of_a_small_sphere_in_water_um2_per_um3": {"400 to 700 nm": 14, "700 to 1350 nm": 6.9}, "mean_interband_ε2_from_800_to_2500_nm": 17}, "ground_state": {"method": "r²SCAN", "program": "dft", "energy_above_hull_meV_per_atom": 99, "magnetic_order": "none"}, "notes_on_the_results": {"notes": ["The free electrons' plasma energy is 5.04 eV (5.5 at 47° from c, 5.3 along b and 4.3 at 26° from a). The plasmon is given for light polarised in the direction in which the crystal conducts best. That polarisation's ε₁ first rises through zero at 1.36 eV, but with an ε₂ of 16 that is too damped to count as a plasmon. The lowest zero that is sharp, or has little loss, is the plasmon at 18.85 eV.", "Up to 8 eV, the mean ε₂ of the transitions between bands has a local peak of 20 at 2.0 eV. For light polarised in the direction in which the crystal conducts best, the ε₂ of the transitions between bands is already over 1 at 0.3 eV, the lowest energy that is looked at, so no onset is given. A clear window, in which it stays under 1 just above the plasmon, is looked for only where the plasmon lies under 5 eV.", "The absorption of a small sphere of it in water has no strong, clear peak between 0.5 and 5 eV, but rises to 43 μm² per μm³ by 5 eV. The sphere's plasmon needs ε₁ near −3.5 and a small ε₂.", "From 4.94 eV to 6.03 eV, ε₁ is negative for one polarisation and positive for another, and that is the widest of several such stretches. But to count as hyperbolic it has to be larger in size than ε₂ in both, and no such range is 0.05 eV wide. Within that stretch it comes nearest at 5.76 eV, where ε is −3.3 + 9.1i at 10° from c and 1.1 + 8.4i along b."]}, "run_times": {"this_property": ["r²SCAN single point with independent-particle optics (5 atoms, 968 k-points, 62 bands, k·p interpolation between the k-points): 70 s on 4 vCPUs (AMD EPYC)."]}}